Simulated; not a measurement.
{"formula": "Ni6AlGe", "space_group": "P4/mmm", "property": "orbital make-up of the electronic states", "method": {"name": "r²SCAN, with Löwdin's projections of the states", "program": "our DFT code", "known_error": "In our tests on 61 crystals, our DFT code and VASP agreed within 0.05 eV on a centre and 1 point on a share nine times in ten, but another choice of orbitals often changes a share by 10 to 60% of itself, and typically moves a centre by 0.1 eV, or by 0.3 for an early metal's d and 0.7 for a metal's p."}, "notes": ["Our DFT code projects the states on free atoms' orbitals, made orthogonal by Löwdin's method, and our own script averages over energy, so counts and shares are approximate.", "A shell's centre is the mean energy of the middle 80% of its filled states, over all its element's atoms, and its marks are the means around their 10% and 90% points. Its count includes its share of the bonds, so a formally empty shell has one too.", "Energies are from the Fermi level, and states are counted down to −12 eV, or −17 for Al 3p, Ge 4s and Ge 4p. A shell may have gaps between its marks, so its centre is a mean and needn't be a level. Weight in a distant band can pull a mark far out, and the centre too.", "Densities of states are of both spins, and are converged to about 5%, except beside narrow peaks and in dips. Those at the Fermi level are averaged over about 0.1 eV, so beside a steep edge they take in its tail.", "The rest of the states lies in shells that aren't named, such as most elements' outer s, or in no orbital, as between the atoms. Most metals' empty p shells aren't projected on, so their neighbours' counts and shares take in part of that weight."], "caution": "The crystal's structure or ground state is in some doubt; see the notes after the results.", "structure": {"cell": {"a": 3.636, "c": 6.666}, "sites": [["Ni", "1a", 0, 0, 0], ["Ni", "1d", 0.5, 0.5, 0.5], ["Ni", "4i", 0, 0.5, 0.2481], ["Al", "1b", 0, 0, 0.5], ["Ge", "1c", 0.5, 0.5, 0]], "relaxed_in": "r²SCAN", "starting_structure": "a calculated one from the Open Quantum Materials Database"}, "values": {"filled_shells": {"Ni 3d": {"electrons_per_atom": 8.9, "centre_eV": -1.91, "lower_mark_eV": -3.8, "upper_mark_eV": -0.4}, "Al 3p": {"electrons_per_atom": 2.5, "centre_eV": -4.14, "lower_mark_eV": -7.0, "upper_mark_eV": -1.6}, "Ge 4s": {"electrons_per_atom": 1.5, "centre_eV": -10.05, "lower_mark_eV": -11.7, "upper_mark_eV": -4.7}, "Ge 4p": {"electrons_per_atom": 3.2, "centre_eV": -4.84, "lower_mark_eV": -7.1, "upper_mark_eV": -2.0}}, "states_at_the_fermi_level_per_eV_per_atom": 0.65, "mean_states_per_eV_per_atom_in_ranges_from_the_fermi_level": {"−1.5 to 0 eV": 1.92, "−0.3 to 0 eV": 1.73, "0 to 0.3 eV": 0.49, "0 to 1.5 eV": 0.43}, "shares_at_the_fermi_level_percent": {"Ni 3d": 85, "Ge 4p": 4, "Al 3p": 3, "Ge 4s": 1, "the rest": 7}, "states_at_the_fermi_level_per_eV_per_atom_of_its_element": {"Ni 3d": 0.73, "Al 3p": 0.17, "Ge 4s": 0.031, "Ge 4p": 0.22}}, "ground_state": {"method": "r²SCAN", "program": "our DFT code", "energy_above_hull_meV_per_atom": 41, "magnetic_order": "none"}, "notes_on_the_results": {"notes": ["Within 1.5 eV of the Fermi level the density of states, per eV and atom and averaged over about 0.1 eV, is highest (3.07) at −1.00 eV. It stays above half of that from −1.78 to −0.73 eV, which reaches beyond those 1.5 eV. Within 1.5 eV of the Fermi level it is lowest (0.32) at the upper end of that range.", "The remaining notes are on the crystal's structure and ground state.", "The crystal's relaxation moved far from the starting structure.", "The crystal lies 41 meV per atom above another structure of this formula, one from the Materials Project in space group P4/mmm too but with its atoms arranged differently."]}, "run_times": {"this_property": ["Our DFT code, r²SCAN single point with density of states (8 atoms, 600 k-points, 3,240-point k-mesh for the density of states): 69 s on 4 vCPUs (Intel Xeon)."]}}